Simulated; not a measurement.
{"formula": "Tl2TeS3", "space_group": "Pnma", "property": "orbital make-up of the electronic states", "method": {"name": "r²SCAN+rVV10, with Löwdin's projections of the states", "program": "our DFT code", "known_error": "In our tests on 61 crystals, our DFT code and VASP agreed within 0.05 eV on a centre and 1 point on a share nine times in ten, but another choice of orbitals often changes a share by 10 to 60% of itself, and typically moves a centre by 0.1 eV, or by 0.3 for an early metal's d and 0.7 for a metal's p."}, "notes": ["Our DFT code projects the states on free atoms' orbitals, made orthogonal by Löwdin's method, and our own script averages over energy, so counts and shares are approximate.", "A shell's centre is the mean energy of the middle 80% of its filled states, over all its element's atoms, and its marks are the means around their 10% and 90% points. Its count includes its share of the bonds, so a formally empty shell has one too.", "Energies are from the valence-band top, and states are counted down to −17 eV. A shell may have gaps between its marks, so its centre is a mean and needn't be a level. Weight in a distant band can pull a mark far out, and the centre too.", "The shares of the highest filled and the lowest empty state are means over any states that are degenerate with them. Those within 0.3 eV can differ, since a flatter band nearby can outweigh that state.", "The rest of the states lies in shells that aren't named, such as most elements' outer s, or in no orbital, as between the atoms.", "These states are calculated without spin–orbit coupling, which would split Te 5p and Tl 6p.", "The remaining notes are on the crystal's structure and ground state.", "The gap in r²SCAN+rVV10 is typically 20 to 30% too narrow, by our tests.", "With spin–orbit coupling a gap in r²SCAN+rVV10 is usually too narrow, so it needn't be nearer the real one than the gap without."], "values": {"filled_shells": {"Tl 6s": {"electrons_per_atom": 1.9, "centre_eV": -4.31, "lower_mark_eV": -6.0, "upper_mark_eV": -0.9}, "Tl 6p": {"electrons_per_atom": 1.0, "centre_eV": null, "lower_mark_eV": null, "upper_mark_eV": -1.2}, "Te 5s": {"electrons_per_atom": 1.8, "centre_eV": -12.02, "lower_mark_eV": -15.1, "upper_mark_eV": -5.0}, "Te 5p": {"electrons_per_atom": 3.2, "centre_eV": null, "lower_mark_eV": null, "upper_mark_eV": -2.4}, "S 3p": {"electrons_per_atom": 4.6, "centre_eV": -2.44, "lower_mark_eV": -5.8, "upper_mark_eV": -0.8}}, "shares_within_0.3_eV_of_the_valence_band_top_percent": {"S 3p": 69, "Tl 6s": 17, "Te 5s": 6, "Te 5p": 3, "Tl 6p": 3, "the rest": 3}, "shares_within_0.3_eV_of_the_conduction_band_bottom_percent": {"S 3p": 30, "Te 5p": 29, "Tl 6p": 23, "Te 5s": 4, "Tl 6s": 2, "the rest": 12}, "shares_of_the_highest_filled_state_percent": {"S 3p": 64, "Tl 6s": 21, "Te 5s": 6, "Tl 6p": 3, "Te 5p": 3, "the rest": 2}, "shares_of_the_lowest_empty_state_percent": {"Tl 6p": 31, "Te 5p": 29, "S 3p": 20, "Te 5s": 3, "Tl 6s": 2, "the rest": 14}}, "structure": {"cell": {"a": 8.087, "b": 13.494, "c": 5.981}, "sites": [["Tl", "8d", 0.1771, 0.079, 0.1879], ["Te", "4c", 0.3886, 0.25, 0.7433], ["S", "4c", 0.4241, 0.25, 0.3477], ["S", "8d", 0.0566, 0.1096, 0.6684]], "relaxed_in": "r²SCAN+rVV10", "starting_structure": "a calculated one from the Materials Project"}, "ground_state": {"method": "r²SCAN+rVV10", "program": "our DFT code", "energy_above_hull_meV_per_atom": 0, "magnetic_order": "none"}, "notes_on_the_results": {"notes": ["Part of Tl 6p lies far down, among the s bands, which pull its lower mark down to −13.4 eV, and can pull its centre too, which comes out at −4.60 eV, so neither is given as a value.", "Part of Te 5p lies far down, among the s bands, which pull its lower mark down to −12.2 eV, and can pull its centre too, which comes out at −5.20 eV, so neither is given as a value."]}, "run_times": {"this_property": ["Our DFT code, r²SCAN+rVV10 single point with density of states (24 atoms, 45 k-points, 350-point k-mesh for the density of states): 54 s on 16 vCPUs (AMD EPYC)."]}}